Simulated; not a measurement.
{"formula": "Sr2AgMoO6", "space_group": "P2_1/c", "property": "Bader charges", "method": {"name": "r²SCAN, with Bader's analysis of the density", "program": "our DFT code", "known_error": "In our tests on over 100 crystals, our DFT code's and VASP's mean charges of an element differed by 0.01 e in the median, and by about 0.3 e at most, in perchlorates, where our DFT code's match a calculation with all the electrons."}, "notes": ["A Bader charge is not an oxidation state: in a salt it's usually smaller, and in an alloy it also counts how the atoms share the space.", "Our own script averages the atoms' charges, and gives any maximum of the density on a bond between two like atoms of a non-metal or metalloid to those atoms.", "The remaining notes are on the crystal's structure and ground state.", "r²SCAN can choose the wrong magnetic order, or give one to a crystal that really has none."], "caution": "The crystal's structure or ground state is in some doubt; see the notes after the results.", "values": {"mean_charges_e": {"Ag": 1.01, "Sr": 1.64, "Mo": 2.82, "O": -1.19}, "mean_basin_volumes_Å3": {"Ag": 14.8, "Sr": 16.1, "Mo": 8.4, "O": 13.3}}, "structure": {"cell": {"a": 5.785, "b": 5.99, "c": 9.704, "beta": 126.38}, "sites": [["Ag", "2a", 0, 0, 0], ["Sr", "4e", 0.2399, 0.0531, 0.749], ["Mo", "2d", 0.5, 0, 0.5], ["O", "4e", 0.1905, 0.1763, 0.4604], ["O", "4e", 0.2792, 0.7359, 0.4515], ["O", "4e", 0.3463, 0.0309, 0.2606]], "relaxed_in": "r²SCAN", "starting_structure": "a calculated one from the Alexandria database"}, "ground_state": {"method": "r²SCAN", "program": "our DFT code", "energy_above_hull_meV_per_atom": 90, "magnetic_order": "antiferromagnetic"}, "notes_on_the_results": {"notes": ["The remaining notes are on the crystal's structure and ground state.", "Without a U, the gap in r²SCAN of a compound with moments on an open d shell can be several times too narrow."]}, "run_times": {"this_property": ["Our DFT code, r²SCAN single point with Bader charges (40 atoms, 180 k-points, spin-polarised): 93 s on 16 vCPUs (AMD EPYC)."]}}